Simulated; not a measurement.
{"formula": "La6PdZn5", "space_group": "Cmmm", "property": "electric field gradients and quadrupole couplings", "method": {"name": "r²SCAN", "program": "our DFT code", "known_error": "In our tests on 74 crystals, 83 quadrupole couplings of various elements lay typically 10% from the measured ones, and within 25% four times in five, though small ones can be far off."}, "notes": ["The gradients are for atoms at rest. Vzz is the tensor's principal value of largest size. A coupling is the size of eQVzz/h, for the isotope's tabulated quadrupole moment Q (Stone, IAEA, INDC(NDS)-0833, 2021). A site's number counts its element's sites in the structure's order.", "The gradient at Pd is what is left of large parts that cancel. In our repeats of gradients over 0.3 × 10²¹ V/m² that passed our other checks, our DFT code's and VASP's sizes differed by over a quarter at 3 of 36 sites of Pd and 12 of 55 of Pt."], "caution": "Some of these results are doubtful; see the notes after them.", "values": {"sites": {"La1": {"Vzz_1e21_V_per_m2": -1.34, "asymmetry": 0.57, "Vzz_axis": "along a", "isotope": "139La", "quadrupole_coupling_size_MHz": 6.66, "highest_NQR_line_MHz": 1.38}, "La2": {"Vzz_1e21_V_per_m2": 1.57, "asymmetry": 0.65, "Vzz_axis": "at 49° to its shortest bond (to Zn)", "isotope": "139La", "quadrupole_coupling_size_MHz": 7.82, "highest_NQR_line_MHz": 1.6}, "Pd": {"Vzz_1e21_V_per_m2": -2.19, "asymmetry": 0.49, "isotope": "105Pd", "quadrupole_coupling_size_MHz": 34.9, "highest_NQR_line_MHz": 10.0}, "Zn1": {"Vzz_1e21_V_per_m2": 2.11, "asymmetry": 0.34, "isotope": "67Zn", "quadrupole_coupling_size_MHz": 6.22, "highest_NQR_line_MHz": 1.82}, "Zn2": {"Vzz_1e21_V_per_m2": 0.37, "asymmetry": 0.45, "isotope": "67Zn", "quadrupole_coupling_size_MHz": 1.09, "highest_NQR_line_MHz": 0.314}, "Zn3": {"Vzz_1e21_V_per_m2": 0.29, "asymmetry": 0.25, "isotope": "67Zn", "quadrupole_coupling_size_MHz": 0.85, "highest_NQR_line_MHz": 0.252}}}, "structure": {"cell": {"a": 5.298, "b": 15.905, "c": 7.452}, "sites": [["La", "4k", 0, 0, 0.2452], ["La", "8n", 0, 0.3372, 0.2493], ["Pd", "2b", 0.5, 0, 0], ["Zn", "2c", 0.5, 0, 0.5], ["Zn", "4i", 0, 0.1759, 0], ["Zn", "4j", 0, 0.1716, 0.5]], "relaxed_in": "r²SCAN", "starting_structure": "a calculated one from the Alexandria database"}, "ground_state": {"method": "r²SCAN", "program": "our DFT code", "energy_above_hull_meV_per_atom": 18, "magnetic_order": "none"}, "notes_on_the_results": {"notes": ["At La1, a coarser mesh of k-points changes the gradient by 6%.", "At Pd, Zn1, Zn2 and Zn3, a coarser mesh of k-points may change the gradient by up to a quarter, or by 0.04 × 10²¹ V/m² where it is small."]}, "run_times": {"this_property": ["Our DFT code, r²SCAN single point with electric field gradients, 2 runs (12 atoms): 15 s (320 k-points) and 26 s (576 k-points) on 16 vCPUs (AMD EPYC)."]}}